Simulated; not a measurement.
{"formula": "CrTiSe3", "space_group": "P2_1/m", "property": "electric field gradients and quadrupole couplings", "method": {"name": "r²SCAN", "program": "dft", "known_error": "In our tests on 74 crystals, none a known magnet or with a U, 83 quadrupole couplings lay typically 10% from the measured ones, but small ones can be far off, and in four salts with nearly degenerate d orbitals Fe's Mössbauer splittings were mostly 1.6 to 3 times too large."}, "notes": ["The gradients are for atoms at rest. Vzz is the tensor's principal value of largest size. A coupling is the size of eQVzz/h, for the isotope's tabulated quadrupole moment Q (Stone, IAEA, INDC(NDS)-0833, 2021). A site's number counts its element's sites in the structure's order.", "The gradients are those of the magnetic state, whose order, uneven filling of the orbitals or slight distortion can give a site a gradient or an asymmetry that the structure's symmetry forbids. Where it makes a site's atoms differ, the largest is given. An NQR line leaves out the hyperfine field of that order, which would split it.", "The remaining notes are on the crystal's structure and ground state.", "r²SCAN can give a metal moments that are too large, or that the real one lacks, and can choose the wrong order."], "caution": "Some of these results are doubtful; see the notes after them.", "values": {"sites": {"Cr": {"Vzz_1e21_V_per_m2": 0.52, "asymmetry": 0.91, "isotope": "53Cr", "quadrupole_coupling_size_MHz": 1.9, "highest_NQR_line_MHz": 1.08}, "Ti": {"Vzz_1e21_V_per_m2": -3.12, "asymmetry": 0.46, "Vzz_axis": "at 20° to its shortest bond (to Se)", "isotope": "49Ti", "quadrupole_coupling_size_MHz": 18.6, "highest_NQR_line_MHz": 3.9}, "Se1": {"Vzz_1e21_V_per_m2": 2.94, "asymmetry": 0.55}, "Se2": {"Vzz_1e21_V_per_m2": -2.87, "asymmetry": 0.13}, "Se3": {"Vzz_1e21_V_per_m2": 1.96, "asymmetry": 0.02}}}, "structure": {"cell": {"a": 6.501, "b": 3.639, "c": 9.076, "beta": 104.04}, "sites": [["Cr", "2e", 0.23, 0.25, 0.4864], ["Ti", "2e", 0.373, 0.25, 0.854], ["Se", "2e", 0.5344, 0.25, 0.3424], ["Se", "2e", 0.7529, 0.25, 0.9973], ["Se", "2e", 0.9861, 0.25, 0.6646]], "relaxed_in": "r²SCAN", "starting_structure": "a guess, made by putting other elements into another crystal's structure, and relaxing or resizing it with learned potentials"}, "ground_state": {"method": "r²SCAN", "program": "dft", "energy_above_hull_meV_per_atom": 3, "magnetic_order": "ferromagnetic"}, "notes_on_the_results": {"notes": ["At Cr, Se1, Se2 and Se3, a coarser mesh of k-points may change the gradient by up to a quarter, or by 0.04 × 10²¹ V/m² where it is small.", "Where the asymmetry is near 1, Vzz's sign and axis say little.", "The remaining notes are on the crystal's structure and ground state.", "The ground state's bands, in r²SCAN, touch or overlap only slightly, and that functional can close a real gap."]}, "run_times": {"this_property": ["r²SCAN single point with electric field gradients, 2 runs (10 atoms, spin-polarised): 91 s (910 k-points) and 2.6 min (1,890 k-points) on 16 vCPUs (AMD EPYC)."]}}